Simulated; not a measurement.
{"formula": "TbPdGa2", "space_group": "Cmcm", "property": "surface energy and work function", "of": {"face": "(0 0 1)", "termination": "Ga, with TbPd at 1.29 Å beneath it as cut"}, "method": {"name": "r²SCAN on a slab", "program": "our DFT code", "known_error": "In our r²SCAN tests, work functions were 0.2 eV too low on average and up to 0.7 (37 faces of 16 crystals), and five elements' mean surface energies within 21% of measurement; compounds' are untested."}, "notes": ["The surface stress is rough: in our test on one face of a metal, it went from 0.8 to 1.9 N/m with the mesh and the thickness.", "The slab is bare and stoichiometric. A learned potential (PET-OMat) chose its cut and starting positions, from which r²SCAN relaxed it. A reconstruction may have been missed, and no other thickness was tried.", "The remaining notes are on the crystal's structure and ground state.", "Tb is calculated as trivalent, with its 4f electrons held in the core, so their moment and levels are left out. Its PAW file is pslibrary's, regenerated with an added f projector that was set by agreement with VASP."], "values": {"surface_energy_J_per_m2": 1.45, "work_function_eV": 4.01, "tensile_surface_stress_averaged_over_directions_N_per_m": 1.1, "outer_atoms_move_out_from_slab_middle_A": {"Ga": -0.26}}, "structure": {"cell": {"a": 4.418, "b": 10.105, "c": 6.577}, "sites": [["Tb", "4c", 0, 0.0896, 0.25], ["Pd", "4c", 0, 0.7998, 0.25], ["Ga", "8f", 0, 0.3729, 0.0546]], "relaxed_in": "r²SCAN", "starting_structure": "a calculated one from the Materials Project", "slab": {"atoms": 16, "thickness_A": 13.2, "surface_cell": {"a": 4.42, "b": 5.51, "gamma": 66.4}}}, "ground_state": {"method": "r²SCAN", "program": "our DFT code", "energy_above_hull_meV_per_atom": 0, "magnetic_order_without_4f_moments": "none"}, "notes_on_the_results": {"notes": ["The cut breaks 17.9 Tb–Ga (3.01 Å), 9.0 Pd–Ga (2.66 Å), 4.5 Ga–Ga (2.67 Å), 4.5 Tb–Pd (3.47 Å) and 4.5 Tb–Tb (3.75 Å) bonds per nm², for the two new faces together."]}, "run_times": {"this_property": ["The learned potential PET-OMat, first guess at the structure, which DFT may not use (8 atoms): 14 s on 4 vCPUs (AMD EPYC).", "The learned potential PET-OMat, screening and relaxations of candidate slabs, 3 runs (at most 112 atoms): from 47 s (1 face) to 2.8 min (13 faces) on 16 vCPUs (AMD EPYC), summing to 4.5 min.", "Our DFT code, r²SCAN relaxation in a fixed cell, 4 runs (cell with vacuum): from 25 s (16 atoms, 81 k-points, 5 steps) to 43 s (24 atoms, 42 k-points, 5 steps) on 16 vCPUs (AMD EPYC), summing to 2.2 min.", "Our DFT code, r²SCAN single point, 7 runs: from 11 s (8 atoms, 1,521 k-points) to 40 s (24 atoms, 90 k-points, cell with vacuum) on 16 vCPUs (AMD EPYC), summing to 3.0 min.", "Together these used 2.6 vCPU-hours.", "These runs were for 4 cuts of its faces together."]}}